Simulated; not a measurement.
{"formula": "ScMgAu2Zn2", "space_group": "P-3m1", "property": "Mössbauer parameters", "of": {"nucleus": "197Au"}, "method": {"name": "r²SCAN", "program": "dft", "known_error": "Those of linear gold(I) were 11 to 38% too small, and those of square-planar gold(III) up to 1.9 mm/s off, most of all where the measured one is near zero."}, "notes": ["Spin–orbit coupling is left out, which can move the gradients at and beside Au. In our tests it moved some heavy elements' by next to nothing, and Bi's in Bi₂Se₃ by over half.", "The line was fitted to shifts from −1.47 to +2.45 mm/s, so one outside that range may be further off."], "structure": {"cell": {"a": 4.439, "c": 6.154}, "sites": [["Sc", "1a", 0, 0, 0], ["Mg", "1b", 0, 0, 0.5], ["Au", "2d", "1/3", "2/3", 0.2509], ["Zn", "2d", "1/3", "2/3", 0.7387]], "relaxed_in": "r²SCAN", "starting_structure": "a calculated one from the Alexandria database"}, "values": {"sites": {"Au": {"isomer_shift_mm_per_s": null, "quadrupole_splitting_mm_per_s": 3.12, "Vzz_1e21_V_per_m2": 29.4, "asymmetry": 0, "Vzz_axis": "along c"}}}, "ground_state": {"method": "r²SCAN", "program": "dft", "energy_above_hull_meV_per_atom": 5, "magnetic_order": "none"}, "notes_on_the_results": {"notes": ["The parameters are for atoms at rest. Velocities are for the γ ray of 77.3 keV. The splitting has the sign of eQVzz, for the ground level's tabulated quadrupole moment Q of +547 mb (Stone, IAEA, INDC(NDS)-0833, 2021).", "At Au the isomer shift comes out as +5.12 mm/s.", "By Löwdin's projections in the DFT code, Au's d orbitals hold 9.73 electrons, and dxy + dx²−y² − (dxz + dyz)/2 − dz² is −0.04, with z along the axis of Vzz. These counts move charge from anions to cations, so they compare only between sites with like neighbours, and to about 0.03 electron. A positive imbalance makes Vzz more positive, but uneven p orbitals, which aren't counted, often outweigh it.", "The isomer shift is against a source in Pt, from the density at the nucleus by a straight line that is fitted to the measured shifts of 12 sites. It misses those by nearly a fifth of their range, so the shift isn't given as a value."]}, "run_times": {"this_property": ["r²SCAN single point with electric field gradients (6 atoms, 4,500 k-points): 67 s on 4 vCPUs (Intel Xeon).", "r²SCAN single point with electric field gradients on a coarser k-mesh as a check (6 atoms, 2,156 k-points): 36 s on 4 vCPUs (Intel Xeon).", "r²SCAN single point (6 atoms, 972 k-points): 17 s on 4 vCPUs (AMD EPYC).", "Together these used 8.0 vCPU-minutes."]}}